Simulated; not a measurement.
{"formula": "MgHg2S3", "space_group": "Cmc2_1", "property": "point defect", "of": {"defect": "S vacancy", "site": ["S", "8b", 0.1608, 0.3306, 0.8799]}, "method": {"name": "r²SCAN+rVV10 supercell at one k-point, searched from several starting structures in PBEsol, corrected for its size, and set against HSE06's band edges", "program": "VASP 6.6.1, with our DFT code for the band edges and the permittivity, and pydefect 0.10.1 for the correction", "known_error": "Seven anion vacancies' levels were 0.6 eV from measured ones on average; formation energies were 0.5 eV off for Schottky and Frenkel pairs, nearly all in halides, and a like calculation of neutral oxygen vacancies was 0.8 eV off."}, "notes": ["Charges from +2 to −2 were calculated, in a supercell of 48 atoms whose images lie 9.8 Å apart. There, at one mean-value k-point, away from Γ, VASP relaxed 14 defect structures with PBEsol, and then, with r²SCAN+rVV10, the best at each charge that the defect held. A relaxation stops, often at its first step in the second functional, once it is predicted to gain under 4 meV more in the first or 8 meV in the second, and that gain is counted. One that runs out of steps may have up to 50 meV left. The size correction (after Kumagai and Oba) uses a static permittivity of 12.3 to 14.3 by axis. Of two sites it is on the one that is lowest at a charge of +2, by 0.39 eV in PBEsol. Its other charges were started only there, and on another site its levels may differ.", "Only the nearest neighbours are listed, so longer bonds may be left out.", "The remaining notes are on the crystal's structure and ground state.", "Without spin–orbit coupling, a narrow gap in r²SCAN+rVV10 of a compound of Sb, Te, Hg or Tl can be too wide as well as too narrow."], "caution": "Some of these results are doubtful; see the notes after them.", "values": {"host_band_gap_eV": 1.75, "stable_charges": [2, 0], "transition_levels": [{"charges": "+2/0", "above_valence_band_eV": 0.91, "below_conduction_band_eV": 0.84}], "formation_energy_with_fermi_level_at_valence_band_top_eV": {"+2": -0.52, "0": 1.29, "-1": 3.4, "-2": 5.24}, "formation_energy_with_fermi_level_in_mid_gap_eV": 1.23, "growth_for_these_energies": {"favours_the_defect": "most", "chemical_potentials_from_elements_at_0_K_eV": {"S": -0.48}, "in_equilibrium_with": ["the phases into which the crystal would decompose, in its place", "elemental Hg", "solid HgS from the Materials Project"]}, "opposite_growth": {"chemical_potentials_from_elements_at_0_K_eV": {"S": -0.01}, "in_equilibrium_with": ["the phases into which the crystal would decompose, in its place", "solid MgS from the Materials Project", "solid MgS₂ (structure by analogy)"], "adds_to_formation_energy_eV": 0.47}}, "structure": {"cell": {"a": 12.297, "b": 7.113, "c": 6.719}, "sites": [["Mg", "4a", 0, 0.1656, 0], ["Hg", "8b", 0.1652, 0.3282, 0.4989], ["S", "4a", 0, 0.1514, 0.3625], ["S", "8b", 0.1608, 0.3306, 0.8799]], "relaxed_in": "r²SCAN+rVV10", "starting_structure": "a calculated one from the Alexandria database"}, "ground_state": {"method": "r²SCAN+rVV10", "program": "our DFT code", "energy_above_hull_meV_per_atom": 53, "magnetic_order": "none"}, "notes_on_the_results": {"notes": ["Aligned by the mean electrostatic potential, HSE06's valence-band top lies 0.37 eV below r²SCAN+rVV10's, and its conduction-band bottom 0.25 eV above r²SCAN+rVV10's, whose gap is 1.13 eV with the supercell's settings. These values leave out spin–orbit coupling, which narrows the ground state's gap by 0.03 eV. Unless it is said below, a deep level stays put while those edges move, so its depth changes by that edge's shift.", "The level (+2/0) takes more than one electron at once (negative U), and there the charge +1 lies 0.57 eV higher with its electron self-trapped (and its self-interaction taken out). No negative state was found to be stable in the gap (though the crossing (0/−1) lies only 0.35 eV inside the conduction band).", "At a charge of +2, its nearest Mg (at first 2.44 Å away) moves about 0.6 Å outwards, and its 3 nearest Hg (at first 2.55 Å away) move about 0.6 Å outwards. At a charge of 0, its nearest Mg (at first 2.44 Å away) moves about 0.55 Å outwards, and its 3 nearest Hg (at first 2.55 Å away) move about 0.65 Å inwards.", "At a charge of −2 it or the atoms near it can rearrange, but the best such structure that was found misses being stable by 0.44 eV where it comes nearest: one Hg atom nearby moves 1.2 Å towards the site, and then has 1 Mg at 2.80 Å, 3 S at 2.88 to 3.26 Å and 1 Hg at 3.06 Å, while 2 other Hg atoms move 0.6 to 0.8 Å towards the site.", "These energies put the crystal 53 meV per atom above its competing phases of other formulas, so it is taken as level with them, which narrows the chemical potentials' range or fixes them.", "These further numbers aren't settled. The distortion that traps the electron costs 1.16 eV, so that its light would peak at 0.32 eV.", "With the Fermi level at the valence-band top, the formation energy is 0.96 eV at a charge of +1. By these runs that charge is never stable.", "With the Fermi level less than 0.26 eV above the valence-band top its energy is below zero, so it would form until it had pushed the Fermi level back. No growth is in equilibrium with so unstable a crystal. Its own atoms' chemical potentials are on average 0.05 eV higher than those that are used, and one element's may be many times that, which would shift the formation energies, but not the levels."]}, "run_times": {"this_property": ["Our DFT code, r²SCAN single point, 2 runs (12 atoms): 12 s (36 k-points) and 14 s (128 k-points) on 4 vCPUs (AMD EPYC).", "Our DFT code, r²SCAN single point with band energies, 2 runs (12 atoms, 36 k-points): 11 s (bands at 4 k-points) and 29 s (bands at 57 k-points) on 4 vCPUs (AMD EPYC).", "Our DFT code, HSE06 single point (12 atoms, 64 k-points): 79 s on 16 vCPUs (AMD EPYC).", "Our DFT code, r²SCAN single point with band energies (12 atoms, 64 k-points, bands at 4 k-points): 18 s on 4 vCPUs (AMD EPYC).", "Our DFT code, r²SCAN DFPT Γ-point phonons, permittivity and Born charges with their ground state (12 atoms, 96 k-points, 288-point k-mesh for the density and further k-points of its own for the field's response): 2.7 min on 16 vCPUs (AMD EPYC).", "pydefect, finite-size charge corrections, 17 runs: 2 to 4 s each on 4 vCPUs (AMD EPYC), summing to 45 s.", "Its runs, timed or not, include those on the perfect crystal, and any on an element, but not those behind its hull of competing phases."]}}